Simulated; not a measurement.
{"formula": "LaScC", "space_group": "Pmmn", "property": "one free layer's structure and bands, and the energy to peel it off the crystal", "method": {"name": "r²SCAN+rVV10", "program": "dft", "known_error": "Layers with moments or a Hubbard U are all but untested against measurement, and in our tests of r²SCAN+rVV10 on others its exfoliation energies lay within the wide scatter of measurements for three crystals and 35% under the one measurement for a fourth, and of gapless layers only graphene has been compared, whose work function it put 0.3 eV too low."}, "notes": ["The layer's values leave out spin–orbit coupling.", "r²SCAN can give a metal moments that the real one lacks, so the layer's may be false, and so may the bands that it has with them.", "The layer was relaxed with about 14 Å of vacuum between its images, keeping its symmetry, and wasn't tested for distortions or unstable vibrations. Its cell is converged to about 0.3% by its stress, with any steps made between relaxations in fixed cells.", "The space group and the ground state are the bulk crystal's, as are the sizes of the errors in the later notes, though their warnings about the method hold for the layer too."], "caution": "Some of these results are doubtful; see the notes after them.", "values": {"exfoliation_energy_meV_per_Å2": 64.5, "exfoliation_energy_meV_per_atom": 176, "layer_band_gap_eV": 0.0, "layer_states_at_fermi_level_per_eV_per_atom": 0.66, "layer_work_function_eV": 2.59, "layer_magnetic_order": "ferromagnetic", "layer_net_moment_μB_per_formula_unit": 1.26, "layer_thickness_between_outermost_nuclei_Å": 5.45, "layer_strain_when_freed_percent": {"least": -1.5, "greatest": -1.1}, "layer_spacing_in_the_crystal_Å": 8.43, "shortest_contact_between_layers_Å": 4.21}, "structure": {"free_layer": {"layer_group_in_its_standard_setting": "pmmn", "cell": {"a": 3.509, "b": 4.547, "gamma": 90.0}, "columns": ["element", "x", "y", "height_Å", "moment_within_its_sphere_μB"], "atoms": [["La", 0.25, 0.25, -2.726, 0.13], ["La", 0.75, 0.75, 2.726, 0.13], ["Sc", 0.75, 0.75, -0.596, 0.19], ["Sc", 0.25, 0.25, 0.596, 0.19], ["C", 0.75, 0.25, -1.002, -0.02], ["C", 0.25, 0.75, 1.002, -0.02]], "relaxed_in": "r²SCAN+rVV10"}, "bulk_crystal": {"origin_choice": 2, "cell": {"a": 3.548, "b": 4.616, "c": 8.433}, "sites": [["La", "2a", 0.25, 0.25, 0.18], ["Sc", "2a", 0.25, 0.25, 0.572], ["C", "2b", 0.25, 0.75, 0.6044]], "relaxed_in": "r²SCAN+rVV10", "starting_structure": "a calculated one from the Alexandria database"}}, "ground_state": {"method": "r²SCAN+rVV10", "program": "dft", "energy_above_hull_meV_per_atom": 50, "magnetic_order": "none"}, "notes_on_the_results": {"notes": ["Those differ slightly, which adds to the error of any difference between the runs, and can by itself fail a check.", "Unlike the crystal, the free layer has moments, from a start with parallel spins, which alone was tried.", "The shortest contact between the crystal's layers is La–La, which may be partly a chemical bond, unlike those in the van der Waals crystals of our tests."]}, "run_times": {"this_property": ["r²SCAN+rVV10 single point, 3 runs (6 atoms, 1,536 k-points): 12 to 21 s each on 16 vCPUs (AMD EPYC), summing to 53 s.", "r²SCAN+rVV10 single point (6 atoms, 192 k-points, cell with vacuum): 27 s on 4 vCPUs (AMD EPYC).", "r²SCAN+rVV10 single point, 4 runs (6 atoms, 192 k-points, spin-polarised, cell with vacuum): 35 s to 3.1 min each on 16 vCPUs (AMD EPYC), summing to 7.5 min.", "r²SCAN+rVV10 relaxation in a fixed cell, 7 runs (6 atoms, 192 k-points, spin-polarised, cell with vacuum): from 87 s (3 steps) to 4.6 min (7 steps) on 16 vCPUs (AMD EPYC), summing to 20 min.", "r²SCAN+rVV10 single point with band energies, 2 runs (6 atoms, 192 k-points, bands at 164 k-points, spin-polarised, cell with vacuum): 37 to 78 s each on 16 vCPUs (AMD EPYC).", "Together these used 8.1 vCPU-hours."]}}